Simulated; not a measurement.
{"formula": "Li2ScPuTe4", "space_group": "P2/m", "property": "orbital make-up of the electronic states", "method": {"name": "r²SCAN+rVV10, with Löwdin's projections of the states", "program": "our DFT code", "known_error": "In our tests on 61 crystals, our DFT code and VASP agreed within 0.05 eV on a centre and 1 point on a share nine times in ten, but another choice of orbitals often changes a share by 10 to 60% of itself, and typically moves a centre by 0.1 eV, or by 0.3 for an early metal's d and 0.7 for a metal's p."}, "notes": ["Our DFT code projects the states on free atoms' orbitals, made orthogonal by Löwdin's method, and our own script averages over energy, so counts and shares are approximate.", "A shell's centre is the mean energy of the middle 80% of its filled states, over all its element's atoms, and its marks are the means around their 10% and 90% points. Its count includes its share of the bonds, so a formally empty shell has one too.", "Energies are from the valence-band top, and states are counted down to −12 eV, or −17 for Sc 3d, Pu 6d, Te 5s and Te 5p. A shell may have gaps between its marks, so its centre is a mean and needn't be a level. Weight in a distant band can pull a mark far out, and the centre too.", "In reality the 5f states of Pu are much changed by spin–orbit coupling and by correlation, which are left out, so their figures are only a rough guide.", "The shares of the highest filled and the lowest empty state are means over any states that are degenerate with them. Those within 0.3 eV can differ, since a flatter band nearby can outweigh that state.", "The rest of the states lies in shells that aren't named, such as most elements' outer s, or in no orbital, as between the atoms. Most metals' empty p shells aren't projected on, so their neighbours' counts and shares take in part of that weight.", "The d shells of Sc and Pu are wide enough to take in part of the neighbours' states, so their weight in the filled states can be too high.", "These states are calculated without spin–orbit coupling, which would split Te 5p.", "The remaining notes are on the crystal's structure and ground state.", "A partly filled 5f shell has several states in r²SCAN, and a calculation can end in one that is up to 0.1 eV per atom above the lowest, with another gap and another ranking of the magnetic orders.", "With moments on an open 5f shell, the gap in r²SCAN+rVV10 was typically one to two thirds of HSE06's in our tests, both without spin–orbit coupling, which may narrow them.", "r²SCAN+rVV10 can choose the wrong magnetic order, or give one to a crystal that really has none."], "caution": "The crystal's structure or ground state is in some doubt; see the notes after the results.", "values": {"filled_shells": {"Sc 3d": {"electrons_per_atom": 1.6, "centre_eV": -2.39, "lower_mark_eV": null, "upper_mark_eV": -1.3}, "Pu 6d": {"electrons_per_atom": 2.2, "centre_eV": null, "lower_mark_eV": null, "upper_mark_eV": -1.5}, "Pu 5f": {"electrons_per_atom": 5.4, "centre_eV": -0.86, "lower_mark_eV": -1.9, "upper_mark_eV": -0.3}, "Te 5s": {"electrons_per_atom": 1.7, "centre_eV": -10.79, "lower_mark_eV": -11.3, "upper_mark_eV": -9.6}, "Te 5p": {"electrons_per_atom": 4.7, "centre_eV": -2.4, "lower_mark_eV": -3.8, "upper_mark_eV": -1.1}}, "shares_within_0.3_eV_of_the_valence_band_top_percent": {"Pu 5f": 71, "Te 5p": 26, "Sc 3d": 1, "Pu 6d": 1, "the rest": 1}, "shares_within_0.3_eV_of_the_conduction_band_bottom_percent": {"Pu 5f": 83, "Te 5p": 8, "Sc 3d": 5, "Pu 6d": 2, "the rest": 2}, "shares_of_the_highest_filled_state_percent": {"Te 5p": 71, "Pu 5f": 27, "the rest": 2}, "shares_of_the_lowest_empty_state_percent": {"Pu 5f": 87, "Sc 3d": 6, "Pu 6d": 3, "Te 5p": 2, "the rest": 1}}, "structure": {"cell": {"a": 7.36, "b": 4.276, "c": 7.479, "beta": 109.43}, "sites": [["Li", "1a", 0, 0, 0], ["Li", "1f", 0, 0.5, 0.5], ["Sc", "1e", 0.5, 0.5, 0], ["Pu", "1g", 0.5, 0, 0.5], ["Te", "2m", 0.2533, 0, 0.7661], ["Te", "2n", 0.2448, 0.5, 0.2325]], "relaxed_in": "r²SCAN+rVV10", "starting_structure": "a calculated one from the Alexandria database"}, "ground_state": {"method": "r²SCAN+rVV10", "program": "our DFT code", "energy_above_hull_meV_per_atom": 25, "magnetic_order": "antiferromagnetic"}, "notes_on_the_results": {"notes": ["Part of Pu 6d lies far down, among the s bands, which pull its lower mark down to −10.9 eV, and can pull its centre too, which comes out at −3.98 eV, so neither is given as a value.", "Part of Sc 3d lies far down, among the s bands, which pull its lower mark down to −6.6 eV, so that isn't given as a value.", "The remaining notes are on the crystal's structure and ground state.", "The ground state's moments on plutonium are the spins alone, without the orbital moments that spin–orbit coupling brings. The real moments on plutonium, and their order, may be quite different, or they may vanish.", "In rougher runs, whose k-points may differ, another magnetic order lies only 2.0 meV per Pu above the one that is given, and has a gap in r²SCAN+rVV10 that is about 0.3 eV narrower."]}, "run_times": {"this_property": ["Our DFT code, r²SCAN+rVV10 single point with density of states (16 atoms, 80 k-points, 8×8×8 k-mesh for the density of states, spin-polarised): 3.1 min on 16 vCPUs (Intel Xeon)."]}}